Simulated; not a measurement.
{"formula": "SrY3Al8", "space_group": "P3m1", "property": "optical response and colour of a metal", "method": {"name": "r²SCAN", "program": "dft", "known_error": "In our tests on 21 metals, its reflectance near 633 nm missed the measured one by 4 percentage points in the median, but by 19 to 28 in copper, TiN and AuAl₂, and in an earlier test by 38 in VN."}, "notes": ["The spectrum is that of independent particles, without local fields or spin–orbit coupling. The free electrons' damping isn't calculated, but taken as 0.1 eV. The transitions between bands are smeared by 0.1 eV, and their lifetimes, which would smooth peaks and dips, are left out.", "A reflectance is a flat surface's at normal incidence, and the colour is that of its mirror reflection in daylight. They and ε are means over polarisations. The film is free-standing and has that mean ε, and the sunlight is AM1.5G. The sphere is far smaller than the wavelength, and a value for a range is a mean over photon energy. The dip is the lowest clear local minimum from 390 to 750 nm, and its place is only rough.", "The lowest plasmon is taken as the first energy at which ε₁ rises through zero with an ε₂ under 2, or under 5 if that zero is sharp. The strongest peak of energy loss can lie far higher. Over 8 eV ε₁ often grazes zero, so the plasmon can be many eV wide, and another zero could have counted. Its energy hasn't been tested against measurement."], "values": {"unscreened_plasma_energy_of_free_electrons_eV": 3.76, "least_unscreened_plasma_energy_over_polarisations_eV": 3.53, "polarisation_of_plasmon_and_onset": "along c", "lowest_plasmon_eV": 13.83, "interband_onset_eV": null, "reflectance_percent": {"450 nm": 55, "550 nm": 56, "633 nm": 57, "650 nm": 56}, "permittivity_at_633_nm": {"ε1": 1.7, "ε2": 25}, "dip_in_reflectance": {"wavelength_nm": 490, "reflectance_percent": 55}, "interband_ε2": {"0.5 eV": 82, "0.75 eV": 47, "1 eV": 31, "1.25 eV": 23, "1.5 eV": 20, "2 eV": 25, "3 eV": 19, "5 eV": 6.8}, "colour_CIELAB": {"L*": 80, "a*": 1, "b*": 0, "C*": 1}, "sunlight_absorbed_by_an_opaque_piece_percent": 40, "daylight_through_a_10_nm_film_percent": 20, "width_of_hyperbolic_range_eV": 0.0, "absorption_of_a_small_sphere_in_water_um2_per_um3": {"400 to 700 nm": 12, "700 to 1350 nm": 5.4}, "mean_interband_ε2_from_800_to_2500_nm": 37}, "structure": {"cell": {"a": 5.594, "c": 9.286}, "sites": [["Sr", "1a", 0, 0, 0], ["Y", "1a", 0, 0, 0.3679], ["Y", "1b", "1/3", "2/3", 0.501], ["Y", "1b", "1/3", "2/3", 0.8665], ["Al", "1c", "2/3", "1/3", 0.4356], ["Al", "1c", "2/3", "1/3", 0.9333], ["Al", "3d", 0.4964, 0.5036, 0.1919], ["Al", "3d", 0.8361, 0.1639, 0.678]], "relaxed_in": "r²SCAN", "starting_structure": "a calculated one from the Alexandria database"}, "ground_state": {"method": "r²SCAN", "program": "dft", "energy_above_hull_meV_per_atom": 48, "magnetic_order": "none"}, "notes_on_the_results": {"notes": ["The free electrons' plasma energy is 3.76 eV (3.5 across c and 4.2 along c). The plasmon is given for light polarised along c, where the crystal conducts best. That polarisation's ε₁ first rises through zero at 2.14 eV, but with an ε₂ of 18 that is too damped to count as a plasmon. The lowest zero that is sharp, or has little loss, is the plasmon at 13.83 eV.", "For light polarised along c, the ε₂ of the transitions between bands is already over 1 at 0.3 eV, the lowest energy that is looked at, so no onset is given. A clear window, in which it stays under 1 just above the plasmon, is looked for only where the plasmon lies under 5 eV.", "At 633 nm, by axis, ε is 3.6 + 29i across c and −1.9 + 18i along c. Depending on the polarisation, it reflects 58% across c and 54% along c, a contrast of 4 points.", "The absorption of a small sphere of it in water has no strong, clear peak between 0.5 and 5 eV, but rises to 67 μm² per μm³ by 5 eV. The sphere's plasmon needs ε₁ near −3.5 and a small ε₂.", "From 1.29 eV to 2.04 eV, ε₁ is negative for one polarisation and positive for another, and that is the widest of several such stretches. But to count as hyperbolic it has to be larger in size than ε₂ in both, and no such range is 0.05 eV wide. Within that stretch it comes nearest at 1.60 eV, where ε is 8.8 + 23i across c and −7.7 + 20i along c."]}, "run_times": {"this_property": ["r²SCAN single point with independent-particle optics (12 atoms, 288 k-points, 128 bands, k·p interpolation between the k-points): 1.8 min on 4 vCPUs (Intel Xeon)."]}}